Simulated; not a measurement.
{"formula": "MgMn4Ta4Nb4O24", "space_group": "P2", "property": "relaxed structure and formation energy", "method": {"name": "r²SCAN+U (U = 1.7 eV on Mn)", "program": "dft", "known_error": "On oxides and halides with a U in our tests, it missed measured formation enthalpies by 0.03 eV per atom and volumes by 1% on average. Its competing phases and elements may have used any of our builds. Put on one zero, their energies agreed within 0.13 meV per atom in nine of ten, but about one magnetic run in fifty ended in another state."}, "notes": ["A learned potential took the relaxation's first steps, and DFT finished it. No distortion of lower symmetry was looked for, except any that an order of spins or orbitals brings, so the crystal may be unstable against one.", "The values with spin–orbit coupling rest on a further run, with no atom moved and the spins started along c. All the others leave it out.", "The hull is built from a list of measured and predicted phases of these elements, in the same method. Most of those were relaxed by a learned potential and then loosely by DFT, which in a few left the potential's cell as it was.", "The energies of the metals with a U, and of O₂, F₂ and Cl₂, each have a shift that is fitted to measured formation enthalpies.", "A label such as Mn1 counts that element's sites, in the structure's order.", "Its gap is called direct or indirect in the zone of the magnetic cell, which is twice as large as the crystal's primitive cell and folds its bands.", "r²SCAN+U can choose the wrong magnetic order, or give one to a crystal that really has none."], "caution": "Some of these results are doubtful; see the notes after them.", "values": {"formation_energy_eV_per_atom": -2.849, "energy_above_hull_meV_per_atom": 64, "band_gap_eV": 0.53, "gap_is_direct": false, "least_direct_gap_eV": 0.59, "density_g_per_cm3": 6.57, "volume_Å3_per_atom": 11.78, "magnetic_order": "antiferromagnetic", "kind_of_order_is_decided_in_this_method": true, "net_moment_μB_per_formula_unit": 0.0, "formation_energy_with_spin_orbit_eV_per_atom": -2.847, "band_gap_with_spin_orbit_eV": 0.52, "dimensions_of_bonding": 3, "is_polar": true, "nearest_neighbours_Å": {"Nb–O": 1.8, "Ta–O": 1.82, "Mg–O": 2.02, "Mn–O": 2.13}, "neighbours": {"Mg": "6 O (2 at 2.02, 2 at 2.04 and 2 at 2.06 Å) [MgO₆ octahedron, angles 81 to 111°]", "Mn1, Mn2 and Mn4": "6 O at 2.13 to 2.31 Å [MnO₆ octahedron, angles 80 to 105°]", "Mn3": "6 O (2 at 2.14, 2 at 2.17 and 2 at 2.26 Å) [MnO₆ octahedron, angles 83 to 101°]", "Ta1 and Ta2": "6 O at 1.82 to 2.30 Å [TaO₆ octahedron, uneven bonds, angles 75 to 103°]", "Nb1": "6 O (5 at 1.86 to 2.09 and 1 at 2.42 Å) [NbO₆ octahedron, uneven bonds, angles 75 to 106°]", "Nb2": "6 O at 1.80 to 2.33 Å [NbO₆ octahedron, uneven bonds, angles 74 to 104°]", "O1": "1 Nb at 1.92 Å, 1 Mg at 2.04 Å and 2 Mn at 2.13 and 2.14 Å", "O2 and O10": "1 Ta at 1.82 to 1.83 Å and 2 Mn at 2.13 to 2.20 Å", "O3": "2 Nb at 1.86 and 2.12 Å and 1 Ta at 2.29 Å", "O4": "2 Ta at 2.05 and 2.13 Å and 1 Nb at 2.07 Å", "O5 and O8": "1 Ta at 1.92 to 1.96 Å, 1 Nb at 2.00 to 2.09 Å and 1 Mn at 2.15 to 2.17 Å", "O6": "1 Ta at 1.91 Å, 1 Mg at 2.02 Å, 1 Mn at 2.31 Å and 1 Nb at 2.42 Å", "O7": "1 Ta at 2.06 Å, 1 Mg at 2.06 Å, 1 Nb at 2.09 Å and 1 Mn at 2.26 Å", "O9": "2 Ta at 1.96 and 2.11 Å (135° apart) and 1 Nb at 2.33 Å", "O11": "1 Nb at 1.80 Å and 2 Mn at 2.13 and 2.23 Å", "O12": "2 Nb at 1.92 and 2.13 Å and 1 Ta at 2.30 Å"}, "shortest_distances_of_other_pairs_Å": {"Mg–Mn": 2.75, "Mg–Nb": 2.77, "Mn–Mn": 3.01, "Ta–Nb": 3.26, "Mn–Ta": 3.5, "Nb–Nb": 3.51, "Mn–Nb": 3.51, "Mg–Ta": 3.7, "Ta–Ta": 3.75}, "lowest_mixture_of_other_formulas": [{"formula": "MnTaNbO6", "space_group": "P2_12_12", "share_of_atoms": 0.741, "formation_energy_eV_per_atom": -2.932, "structure_is_from": "the Materials Project"}, {"formula": "Mg2Mn2Ta2O9", "space_group": "P-3c1", "share_of_atoms": 0.135, "formation_energy_eV_per_atom": -2.905, "structure_is_from": "the Materials Project"}, {"formula": "MgNb2O4", "space_group": "Pnnm", "share_of_atoms": 0.063, "formation_energy_eV_per_atom": -2.836, "structure_is_from": "our own calculations"}, {"formula": "MnTa2O6", "space_group": "Pbcn", "share_of_atoms": 0.035, "formation_energy_eV_per_atom": -3.002, "structure_is_from": "the Materials Project"}, {"formula": "Mn3Nb6O11", "space_group": "P-3m1", "share_of_atoms": 0.026, "formation_energy_eV_per_atom": -2.458, "structure_is_from": "the Materials Project"}], "energy_above_that_mixture_meV_per_atom": 64}, "structure": {"cell": {"a": 5.111, "b": 5.88, "c": 14.501, "beta": 90.26}, "sites": [["Mg", "1a", 0, -0.0051, 0], ["Mn", "1a", 0, 0.5265, 0], ["Mn", "1b", 0, 0.114, 0.5], ["Mn", "1c", 0.5, 0.2549, 0], ["Mn", "1d", 0.5, 0.7738, 0.5], ["Ta", "2e", 0.0157, 0.6128, 0.6571], ["Ta", "2e", 0.4913, 0.7462, 0.1583], ["Nb", "2e", 0.0078, 0.0981, 0.8134], ["Nb", "2e", 0.4852, 0.2672, 0.3411], ["O", "2e", 0.1467, 0.2503, 0.9201], ["O", "2e", 0.1553, 0.8289, 0.5824], ["O", "2e", 0.1542, 0.3249, 0.2557], ["O", "2e", 0.158, 0.8075, 0.243], ["O", "2e", 0.1747, 0.3483, 0.5978], ["O", "2e", 0.1935, 0.8001, 0.9085], ["O", "2e", 0.2955, 0.0115, 0.0965], ["O", "2e", 0.3131, 0.5529, 0.4021], ["O", "2e", 0.3385, 0.5634, 0.7455], ["O", "2e", 0.3445, 0.5314, 0.0828], ["O", "2e", 0.3415, 0.065, 0.419], ["O", "2e", 0.3432, 0.0457, 0.7575]], "relaxed_in": "r²SCAN+U (U = 1.7 eV on Mn)", "before_relaxation": {"source": "a calculated one from the Materials Project", "space_group": "P2", "cell": {"a": 5.183, "b": 5.947, "c": 14.665, "beta": 90.03}, "sites": [["Mg", "1a", 0, 0, 0], ["Mn", "1a", 0, 0.5334, 0], ["Mn", "1b", 0, 0.111, 0.5], ["Mn", "1c", 0.5, 0.2546, 0], ["Mn", "1d", 0.5, 0.7711, 0.5], ["Ta", "2e", 0.0165, 0.6124, 0.6592], ["Ta", "2e", 0.4896, 0.7507, 0.1579], ["Nb", "2e", 0.0143, 0.0975, 0.8137], ["Nb", "2e", 0.4883, 0.2674, 0.3402], ["O", "2e", 0.1477, 0.2541, 0.9202], ["O", "2e", 0.153, 0.8267, 0.5827], ["O", "2e", 0.1544, 0.3203, 0.2594], ["O", "2e", 0.1539, 0.8062, 0.2428], ["O", "2e", 0.1796, 0.3481, 0.5977], ["O", "2e", 0.1945, 0.8033, 0.9085], ["O", "2e", 0.2958, 0.012, 0.0957], ["O", "2e", 0.31, 0.5509, 0.4007], ["O", "2e", 0.3381, 0.5684, 0.7455], ["O", "2e", 0.3448, 0.534, 0.0831], ["O", "2e", 0.3462, 0.0656, 0.4197], ["O", "2e", 0.364, 0.0515, 0.7586]]}}, "notes_on_the_results": {"notes": ["Through its 6 O, Mg shares faces with 2 Nb, edges with 4 Mn, and corners with 4 Ta. Through their 6 O, Mn1 and Mn3 each share edges with 2 Mg and 2 Mn, and corners with 4 Ta and 4 Nb. Through their 6 O, Mn2 and Mn4 each share edges with 2 Mn, and corners with 4 Ta and 4 Nb. Through its 6 O, Ta1 shares edges with 2 Nb, and corners with 4 Mn, 2 Ta (Ta–O–Ta 131 to 135°) and 2 Nb. Through its 6 O, Ta2 shares edges with 2 Nb, and corners with 2 Mg, 4 Mn, 2 Ta (Ta–O–Ta 131 to 135°) and 2 Nb. Through its 6 O, Nb1 shares a face with 1 Mg, edges with 2 Ta, and corners with 4 Mn, 2 Ta and 2 Nb (Nb–O–Nb 124°). Through its 6 O, Nb2 shares edges with 2 Ta, and corners with 4 Mn, 2 Ta and 2 Nb (Nb–O–Nb 124°).", "The formation energy is relative to hcp Mg, Mn's fitted energy, bcc Ta, bcc Nb and O₂'s fitted energy.", "No other structure of this formula was found to lie lower.", "Occupations of the d shells' natural orbitals, out of 1 for each spin, with U = 1.7 eV on Mn: Mn1, majority 1.00, 0.99 × 2, 0.98 × 2 and minority 0.10, 0.09, 0.03 × 3; Mn2, majority 1.00 × 2, 0.99, 0.98, 0.97 and minority 0.09, 0.08, 0.03 × 2, 0.02; Mn3, majority 1.00 × 2, 0.99, 0.98 × 2 and minority 0.09, 0.08, 0.03 × 3; Mn4, majority 1.00 × 2, 0.99, 0.98 × 2 and minority 0.09, 0.08, 0.03 × 2, 0.02.", "The crystal has moments on Nb, which has no U, and in our tests on such compounds the gap in r²SCAN+U was typically a third of HSE06's."]}, "run_times": {"relaxation_and_ground_state": ["The learned potential PET-OMat, first guess at the structure, which DFT may not use (37 atoms): 9 s on 4 vCPUs (AMD EPYC).", "r²SCAN+U single point, 44 runs (spin-polarised): from 15 s (37 atoms, 50 k-points, light settings) to 2.0 min (74 atoms, 24 k-points, light settings) on 16 vCPUs, summing to 42 min.", "r²SCAN+U search for the lowest filling of the orbitals (37 atoms, 9 k-points, spin-polarised, light settings): 6.7 min on 4 vCPUs (Intel Xeon).", "r²SCAN+U relaxation, 6 runs (spin-polarised): from 55 s (37 atoms, 50 k-points, 6 steps) to 5.8 min (74 atoms, 24 k-points, 8 steps) on 16 vCPUs, summing to 19 min.", "r²SCAN+U single point with band energies, 4 runs (74 atoms, spin-polarised): from 30 s (16 k-points, bands at 11 k-points) to 5.8 min (48 k-points, bands at 68 k-points) on 16 vCPUs, summing to 14 min.", "r²SCAN+U+SOC single point with band energies (74 atoms, 16 k-points, bands at 11 k-points): 4.1 min on 16 vCPUs (Intel Xeon).", "Together these used 22 vCPU-hours."]}}